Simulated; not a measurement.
{"formula": "NiS", "space_group": "P6_3/mmc", "property": "band gap", "method": {"name": "HSE06, without phonons or spin–orbit coupling", "program": "dft", "known_error": "In our tests on 44 magnetic insulators of 3d metals, HSE06 missed the measured gap, mostly an edge of absorption, by 0.7 eV on average, and was usually too wide."}, "notes": ["HSE06's band edges were sought on its k-mesh, at points where the ground state's bands lie at or near their edges, and where its own levels pointed to a narrower gap. So a place that symmetry doesn't fix is usually taken from those bands, and is only rough.", "HSE06 can open a false gap in a magnetic chalcogenide, pnictide or intermetallic compound of V, Cr, Fe, Co or Ni that is really a metal, or make a real gap far too wide: in one of our tests three times the measured one.", "Coordinates of k are in the reciprocal axes of the conventional cell.", "The remaining notes are on the crystal's structure and ground state.", "r²SCAN's large moments can open a gap in a chalcogenide or pnictide of Fe, Co or Ni that is really a metal, as FeSe is, though a real gap may also be over twice as wide.", "r²SCAN can choose the wrong magnetic order, or give one to a crystal that really has none."], "structure": {"cell": {"a": 3.466, "c": 5.395}, "sites": [["Ni", "2a", 0, 0, 0], ["S", "2c", "1/3", "2/3", 0.25]], "relaxed_in": "r²SCAN", "starting_structure": "a measured one from the Crystallography Open Database"}, "values": {"band_gap_eV": 2.16, "gap_type": "indirect", "valence_top_at": "A", "conduction_bottom_at": "near k = (0.25, 0, 0.4)", "least_direct_gap_eV": 2.56, "least_direct_gap_at": "near k = (0.21, 0, 0.43)"}, "measured": ["Measured: band gap 0.15 eV (hexagonal NiAs-type, low-temperature phase, single crystal, optical reflectivity)."], "ground_state": {"method": "r²SCAN", "program": "dft", "energy_above_hull_meV_per_atom": 0, "band_gap_eV": 0.67, "magnetic_order": "antiferromagnetic"}, "run_times": {"this_property": ["HSE06 single point with band energies (4 atoms, 144 k-points, bands at 6 k-points, spin-polarised): 12 s on 16 vCPUs (AMD EPYC)."]}}